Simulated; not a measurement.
{"title": "Selective deposition: binding and first reactions of SiMe₂(tBu)(NMe₂) [(tert-butyl)(dimethylamino)dimethylsilane] on amorphous SiO₂ with 4.1 OH per nm²", "notation": "A star marks what is bound to the surface. Me is methyl, tBu is tert-butyl and NMe₂ is dimethylamido.", "series": [{"series": "Selective deposition: SiMe₂(tBu)(NMe₂) [(tert-butyl)(dimethylamino)dimethylsilane] on each surface", "what_changes": "the surface"}, {"series": "Selective deposition: each inhibitor on amorphous SiO₂ with 4.1 OH per nm²", "what_changes": "the inhibitor"}], "method": {"slab": "The slab was cut from a glass that the learned potential PET-MAD-S 1.6 quenched from the melt, and that r²SCAN+rVV10 relaxed to zero stress. Its lower part is held, and the cut bonds there are capped with H or OH. That potential chose which silanols to condense, and annealed the top, and r²SCAN+rVV10 then chose among several forms. For this record DFT relaxed all but the 34 held atoms of the slab's 101 (Si₂₉H₁₂O₆₀), in a periodic cell of 12.05 by 12.04 Å at 91° (1.45 nm²) that is 32.5 Å high.", "dft": "Plane-wave PAW DFT, with a cutoff of 540 eV (around which the plane waves fade out), the Γ point alone, Gaussian smearing of 0.01 eV and a dipole correction. Each gas is one molecule in a box, at the same cutoff. Structures were converged on r²SCAN+rVV10's own forces, to 0.03 eV/Å unless a doubt says otherwise, by our optimiser, in which a learned potential only chooses the next point. Each energy is then a single point with a search for lower electronic states, magnetic ones included. The values in HSE06-D3(BJ), optB88-vdW, rev-vdW-DF2 and ωB97M-V are such single points on r²SCAN+rVV10's structures, and not those methods' own minima or saddles.", "search_for_poses": "Poses of the whole molecule were proposed by the learned potential PET-MAD-S 1.6.0 and another learned potential, from 240 starts and by brief heating. DFT relaxed 6 of the lowest. The bound state is the lowest that stayed whole, of those and of the reactions' own starts, and a lower one may exist.", "search_for_reactions": "The sorts of reaction were chosen by rule, from the molecule's groups and the face's sites. Each was searched with the potential PET-MAD (PET-MAD-S 1.6, learned from r²SCAN without spin), with D3(BJ) added, from many docked starts at a few sites of each kind and from the lowest poses, by climbing from half-made bonds and by driving them. A second search with a learned potential proposed further paths. DFT followed the likeliest paths of the likeliest sorts, going by their tops and by how firmly their products are held. A product is its own path's, and a lower one may lie at another site. A saddle has a negative curvature in DFT, and was followed down on both sides. No barrier was searched for between the gas, the bound state and a path's own start. A lower path, or another reaction altogether, may exist.", "warnings": "The optimiser's points go through the program's interface for dynamics, which can warn of a trajectory's energy whenever the search jumps to an unrelated structure. A real change of electronic state at a given structure shows against its single point, and is then listed as a doubt.", "states": "All of these are r²SCAN+rVV10's, unless a key names another method. An atom's number is its place in the cell, and a bonded neighbour is any atom within about 1.3 times the sum of the covalent radii, which at a saddle can be a mere contact. Energies count from the surface before the step, with any arriving gas far away. An imaginary wavenumber is from DFT's curvature along a direction that the optimiser's model gave, so its size is a lower limit. A slab's gap and edges are those of the whole thin slab at its k-points, surface states and underside included, so they aren't the material's own. Where a molecule has no bound empty level, its LUMO is a state of its box. The dipole is the whole cell's, and is positive where its positive end is on top. Lists of vibrations hold the other atoms still, and so can give a smaller imaginary one. Positions are those of the molecule and the atoms that hold it, with the vacuum along +z."}, "known_errors": ["This method's transition states missed our check against measurements: r²SCAN+rVV10 put 18 of 19, mostly of small molecules on silicon and metals, lower against the gas than experiments do, and was off by 0.38 eV on average (76% of their mean size, or 3.7 decades in a rate at 250 °C), and rev-vdW-DF2 by 0.30 eV (59%). A second check judged r²SCAN+rVV10's mean errors by pass marks that we fixed beforehand. Its measurements are mostly of small molecules, and its desorptions mostly of weakly bound ones, near 200 K. The 55 free-energy barriers to desorption from metals were 22% off, mostly too high, which passes, but is no better than guessing one value for all (rev-vdW-DF2 was 30% off, mostly too low, and misses). Without Au and Ag r²SCAN+rVV10's error is 32%, which would miss. The 31 on bare oxides and graphite were 18% off, which passes (rev-vdW-DF2 was 29% off, and misses). The 20 prefactors of desorption were 1.5 decades off, mostly too high, which only just passes, but is no better than guessing one value for all. The 16 free-energy barriers to a first reaction on metals were 26% off, mostly too low, which misses (rev-vdW-DF2 was 26% off, mostly too low, and misses). The 14 free-energy barriers to a layer's decomposition on metals were 51% off, mostly too high, which misses, and is no better than guessing one value for all (rev-vdW-DF2 was 50% off, and misses). The worst was four times too high, in a perfect layer that left its fragments no free site, and 3 more layers gave no value. The 10 chances that a precursor reacts at a collision were 4.2 decades off, too high in 8, which misses, and is no better than guessing one value for all (rev-vdW-DF2 was 4.0 decades off, too high in 8, and misses). About half of those references are our estimates from the dose that saturates a face, whereas the calculation is for its best site. The 12 chances that H₂ or CH₄ reacts at a collision with a metal were 1.6 decades off, too high in 12, which passes (rev-vdW-DF2 was 1.0 decades off, too high in 10, and passes). The 43 full layers' densities were 27% off, which misses. On metals the outcome was right for 42 of 43 molecules that react on heating, and 18 of 27 that leave whole, which misses. Another 5 of its slowest cases hadn't ended. No rate was checked for a precursor of Mo, Ru or Hf, on a native oxide, or for any precursor on a layer.", "In r²SCAN+rVV10, 39 bound states moved by 0.02 eV on average (1% of the binding), and by 0.2 eV at most. The tops of 34 fastest reactions moved by 0.11 eV (11% of the barrier): four were lower by 0.1 to 0.5 eV, and three were higher, the worst by 0.8 and 1.2 eV. Once a slower reaction's top fell by 0.5 eV, which made it the fastest. Both searches share their potentials and their rules for sites, so they can miss the same path.", "Outside the rates, energies are electronic ones, extrapolated to no smearing, with no zero-point, thermal or entropy terms and no spin–orbit coupling. They hold for this slab and coverage, and the slab's size wasn't varied for this case.", "The face is one ideal slab, without steps, defects or impurities other than any that its description names, and it carries one such molecule in each cell.", "These are calculated steps on ideal slabs, and no forecast of whether or where a film grows, even where the methods agree. A rule that we built on such steps called 22 of 50 published cases of selective deposition rightly (44%), where always saying “no selectivity” gets 25.", "The SiO₂ slab isn't in its lowest form. The values here count from the slab as it was prepared, unless they say otherwise."], "doubts": ["This is one patch of 1.5 nm² of one glass, whose sites differ from each other and from other patches'. It has strained small rings, and hollows about 5 Å deep."], "binding": {"value": {"quantity": "adsorption energy, which is negative where it binds. With its sign turned it's the barrier to desorption, if none lies in the way of adsorption", "eV": {"r²SCAN+rVV10": -1.06, "HSE06-D3(BJ)": -1.14, "optB88-vdW": -1.28, "rev-vdW-DF2": -1.01, "ωB97M-V": -1.05}, "agreement": "The slab's 5 methods with dispersion agree on the sign, and span 0.27 eV, or 25% of r²SCAN+rVV10's value."}, "relaxed_poses_above_the_lowest_in_r²SCAN+rVV10_eV": "0.00, 0.01, 0.01, 0.28, 0.28, 0.29. These are the relaxations' own energies, before any search for a lower magnetic state.", "held_by": "1 hydrogen bond between its N and the face's H", "shortest_distances_Å": {"its N to the face's H": 1.64}, "its_most_stretched_bond": "Si–N, by 4%", "states": {"the surface alone": {"bonded_neighbours_Å": {"H101": "O100 0.96"}, "bader_charges_e": {"H101": 0.62}, "gap_eV": {"r²SCAN+rVV10": 6.22, "HSE06-D3(BJ)": 7.34}, "band_edges_from_the_vacuum_eV": {"r²SCAN+rVV10": {"highest_filled": -8.15, "lowest_empty": -1.93}, "HSE06-D3(BJ)": {"highest_filled": -9.09, "lowest_empty": -1.75}}, "dipole_e_Å": -0.49}, "the free molecule": {"bonded_neighbours_Å": {"Si102": "N125 1.73, C103 1.87, C107 1.87, C112 1.91", "N125": "C124 1.45, C126 1.45, Si102 1.73", "C126": "H130 1.09, H131 1.10, H132 1.10, N125 1.45"}, "bader_charges_e": {"Si102": 2.99, "N125": -1.53, "C126": 0.41}, "homo_lumo_gap_eV": {"r²SCAN+rVV10": 4.62, "HSE06-D3(BJ)": 4.98}}, "the bound molecule": {"bonded_neighbours_Å": {"H101": "O100 1.03", "Si102": "N125 1.79, C107 1.86, C103 1.87, C112 1.90", "N125": "C126 1.46, C124 1.47, Si102 1.79", "C126": "H130 1.09, H132 1.10, H131 1.10, N125 1.46"}, "bader_charges_e": {"H101": 0.62, "Si102": 2.96, "N125": -1.46, "C126": 0.36, "sum over the atoms from the gas": 0.11}, "gap_eV": {"r²SCAN+rVV10": 4.33, "HSE06-D3(BJ)": 5.17}, "dipole_e_Å": -0.28}}, "vibrations": {"method": "r²SCAN+rVV10, harmonic, with imaginary wavenumbers written as negative", "moving_atoms": "C8H22NSi", "zero_point_energy_less_the_reactants_eV": 0.06, "wavenumbers_per_cm": [3139, 3123, 3105, 3103, 3101, 3099, 3092, 3091, 3085, 3061, 3058, 3057, 3048, 3022, 3020, 3009, 2996, 2992, 2992, 2991, 2958, 2388, 1521, 1507, 1501, 1498, 1496, 1493, 1480, 1475, 1473, 1468, 1461, 1455, 1452, 1447, 1443, 1429, 1414, 1383, 1382, 1285, 1281, 1276, 1265, 1224, 1208, 1199, 1175, 1154, 1123, 1066, 1028, 1022, 1017, 954, 950, 947, 945, 845, 826, 814, 791, 739, 687, 685, 611, 549, 431, 397, 394, 365, 351, 334, 326, 305, 287, 278, 255, 246, 237, 218, 209, 203, 194, 187, 167, 155, 138, 86, 84, 66, 55, 41, 28, 21]}, "positions_Å": "O100 11.23 5.32 15.84; H101 12.11 4.88 16.14; Si102 14.73 4.69 17.33; C103 14.10 6.20 18.22; H104 14.92 6.75 18.67; H105 13.39 5.96 19.03; H106 13.59 6.87 17.53; C107 15.78 5.18 15.87; H108 15.20 5.64 15.07; H109 16.34 4.34 15.45; H110 16.52 5.93 16.19; C111 15.11 3.42 19.87; C112 15.76 3.59 18.49; C113 17.12 4.28 18.68; C114 15.99 2.21 17.86; H115 15.77 2.83 20.51; H116 14.94 4.38 20.36; H117 14.15 2.90 19.81; H118 17.02 5.29 19.09; H119 17.73 3.70 19.39; H120 17.69 4.34 17.75; H121 15.07 1.64 17.77; H122 16.45 2.28 16.87; H123 16.68 1.63 18.48; C124 13.46 2.98 15.52; N125 13.28 3.87 16.68; C126 12.39 3.24 17.67; H127 14.21 3.39 14.85; H128 13.77 1.97 15.82; H129 12.52 2.89 14.97; H130 12.31 3.87 18.56; H131 11.38 3.15 17.26; H132 12.74 2.25 17.97"}, "reactions": [{"sort": "exchange of its NMe₂ with the face's O–H", "equation": "O–H* + SiMe₂(tBu)(NMe₂) → O–SiMe₂(tBu)* + HNMe₂", "reacting_bonds": {"where_the_path's_search_began": "at an OH bonded to one Si, with that group's own hydrogen", "bonds_to_form": ["H93–N125", "Si102–O92"], "bonds_to_break": ["O92–H93"], "bonds_free_to_break_or_stay": ["Si102–N125"]}, "outcome": "One saddle was found on the path.", "doubts": ["Some of these results are doubtful; see the notes after them."], "values": [{"quantity": "barrier, from the bound molecule to the highest saddle", "eV": {"r²SCAN+rVV10": 0.76, "HSE06-D3(BJ)": 0.81, "optB88-vdW": 0.71, "rev-vdW-DF2": 0.72, "ωB97M-V": 0.7}, "agreement": "The slab's 5 methods with dispersion span 0.11 eV, or 14% of r²SCAN+rVV10's value."}, {"quantity": "energy of the highest saddle, from the reactants apart", "eV": {"r²SCAN+rVV10": -0.3, "HSE06-D3(BJ)": -0.33, "optB88-vdW": -0.57, "rev-vdW-DF2": -0.29, "ωB97M-V": -0.35}, "agreement": "The slab's 5 methods with dispersion agree on the sign, and span 0.28 eV, or 93% of r²SCAN+rVV10's value."}, {"quantity": "reaction energy with all the products on the surface, from the reactants apart", "eV": {"r²SCAN+rVV10": -1.51, "HSE06-D3(BJ)": -1.59, "optB88-vdW": -1.71, "rev-vdW-DF2": -1.35, "ωB97M-V": -1.55}, "agreement": "The slab's 5 methods with dispersion agree on the sign, and span 0.36 eV, or 24% of r²SCAN+rVV10's value."}, {"quantity": "reaction energy with the by-product in the gas, from the reactants apart", "eV": {"r²SCAN+rVV10": -1.12, "HSE06-D3(BJ)": -1.19, "optB88-vdW": -1.21, "rev-vdW-DF2": -1.01, "ωB97M-V": -1.14}, "agreement": "The slab's 5 methods with dispersion agree on the sign, and span 0.20 eV, or 18% of r²SCAN+rVV10's value."}, {"quantity": "desorption energy of the by-product, which includes the surface's relaxation afterwards, with no barrier searched for", "eV": {"r²SCAN+rVV10": 0.4, "HSE06-D3(BJ)": 0.4, "optB88-vdW": 0.49, "rev-vdW-DF2": 0.34, "ωB97M-V": 0.41}, "agreement": "The slab's 5 methods with dispersion agree on the sign, and span 0.15 eV, or 37% of r²SCAN+rVV10's value."}], "states": [{"state": "the path's start", "is": "a minimum", "energy_eV": -0.87, "lengths_Å": {"H93–N125": 1.58, "Si102–O92": 3.51, "O92–H93": 1.03, "Si102–N125": 1.78}, "bonded_neighbours_Å": {"O92": "H93 1.03, Si71 1.58", "H93": "O92 1.03", "Si102": "N125 1.78, C107 1.87, C103 1.87, C112 1.90", "N125": "C124 1.46, C126 1.47, Si102 1.78"}, "bader_charges_e": {"O92": -1.54, "H93": 0.64, "Si102": 2.97, "N125": -1.47, "sum over the atoms from the gas": 0.12}, "gap_eV": {"r²SCAN+rVV10": 4.65, "HSE06-D3(BJ)": 5.56}, "dipole_e_Å": -0.07}, {"state": "the saddle", "is": "a saddle", "energy_eV": -0.3, "lengths_Å": {"H93–N125": 1.04, "Si102–O92": 2.39, "O92–H93": 1.69, "Si102–N125": 1.92}, "angles_deg": {"O92–H93–N125": 123, "Si102–N125–H93": 96, "H93–O92–Si102": 65, "N125–Si102–O92": 67}, "imaginary_wavenumber_per_cm": 88, "bonded_neighbours_Å": {"O92": "Si71 1.56", "H93": "N125 1.04", "Si102": "C107 1.87, C103 1.90, C112 1.91, N125 1.92", "N125": "H93 1.04, C124 1.48, C126 1.48, Si102 1.92"}, "bader_charges_e": {"O92": -1.6, "H93": 0.49, "Si102": 2.92, "N125": -1.33}, "gap_eV": {"r²SCAN+rVV10": 5.07, "HSE06-D3(BJ)": 6.07}, "dipole_e_Å": 0.18}, {"state": "the path's end", "is": "a minimum", "energy_eV": -1.51, "lengths_Å": {"H93–N125": 1.01, "Si102–O92": 1.65, "O92–H93": 5.7, "Si102–N125": 6.6}, "bonded_neighbours_Å": {"O92": "Si71 1.59, Si102 1.65", "H93": "N125 1.01", "Si102": "O92 1.65, C103 1.86, C107 1.86, C112 1.89", "N125": "H93 1.01, C126 1.44, C124 1.45"}, "bader_charges_e": {"O92": -1.69, "H93": 0.35, "Si102": 3.03, "N125": -1.04}, "gap_eV": {"r²SCAN+rVV10": 3.53, "HSE06-D3(BJ)": 4.49}, "dipole_e_Å": -0.42}, {"state": "the surface after the step", "is": "a minimum", "lengths_Å": {"Si102–O92": 1.65}, "bonded_neighbours_Å": {"O92": "Si71 1.59, Si102 1.65", "Si102": "O92 1.65, C103 1.86, C107 1.86, C112 1.89"}, "bader_charges_e": {"O92": -1.69, "Si102": 3.03}, "gap_eV": {"r²SCAN+rVV10": 4.88, "HSE06-D3(BJ)": 5.72}, "band_edges_from_the_vacuum_eV": {"r²SCAN+rVV10": {"highest_filled": -6.54, "lowest_empty": -1.65}, "HSE06-D3(BJ)": {"highest_filled": -7.15, "lowest_empty": -1.44}}, "dipole_e_Å": -0.27}, {"state": "the leaving gas", "is": "a molecule of C₂H₇N", "lengths_Å": {"H93–N125": 1.01}, "bonded_neighbours_Å": {"H93": "N125 1.01", "N125": "H93 1.01, C124 1.45, C126 1.45"}, "bader_charges_e": {"H93": 0.34, "N125": -1.03}, "homo_lumo_gap_eV": {"r²SCAN+rVV10": 5.15, "HSE06-D3(BJ)": 5.61}}], "vibrations_at_its_top": {"method": "r²SCAN+rVV10, harmonic, with imaginary wavenumbers written as negative", "moving_atoms": "C8H22NOSi", "zero_point_energy_less_the_reactants_eV": 0.15, "wavenumbers_per_cm": [3166, 3156, 3133, 3126, 3121, 3120, 3113, 3108, 3099, 3085, 3083, 3079, 3066, 3062, 3054, 3049, 3036, 3028, 3013, 2999, 2994, 2990, 1512, 1510, 1508, 1499, 1496, 1491, 1484, 1477, 1474, 1464, 1462, 1460, 1456, 1451, 1441, 1433, 1422, 1410, 1379, 1374, 1280, 1271, 1254, 1232, 1220, 1206, 1181, 1143, 1120, 1038, 1032, 1023, 1013, 950, 947, 935, 928, 889, 852, 826, 809, 782, 729, 695, 649, 590, 541, 455, 420, 399, 387, 361, 346, 344, 323, 319, 308, 289, 280, 270, 247, 231, 223, 216, 215, 190, 171, 149, 114, 107, 93, 83, 48, 26, 24, 16, -82]}, "positions_Å": {"the saddle": "Si71 10.37 0.66 14.53; O92 11.31 0.71 15.77; H93 12.08 -0.61 16.49; Si102 12.29 1.16 17.90; C103 12.90 0.95 19.69; H104 12.26 0.25 20.24; H105 12.83 1.90 20.21; H106 13.93 0.60 19.78; C107 10.68 2.08 18.10; H108 9.81 1.41 18.13; H109 10.51 2.74 17.24; H110 10.68 2.67 19.02; C111 14.99 1.33 16.89; C112 13.68 2.12 17.01; C113 13.93 3.35 17.91; C114 13.32 2.64 15.61; H115 15.78 1.97 16.49; H116 15.34 0.95 17.85; H117 14.89 0.49 16.19; H118 14.32 3.07 18.89; H119 14.68 3.99 17.43; H120 13.03 3.95 18.06; H121 13.34 1.84 14.87; H122 12.30 3.03 15.56; H123 14.03 3.41 15.30; C124 13.32 -1.57 17.91; N125 12.18 -0.72 17.52; C126 10.90 -1.31 17.97; H127 13.37 -1.63 19.00; H128 13.18 -2.56 17.50; H129 14.25 -1.15 17.53; H130 10.08 -0.76 17.52; H131 10.86 -2.35 17.65; H132 10.83 -1.26 19.06", "the surface after the step": "Si71 10.32 0.65 14.48; O92 11.26 0.71 15.76; Si102 11.79 1.22 17.23; C103 11.74 -0.25 18.37; H104 10.71 -0.56 18.55; H105 12.19 -0.03 19.34; H106 12.28 -1.10 17.95; C107 10.65 2.55 17.83; H108 9.61 2.19 17.85; H109 10.67 3.42 17.17; H110 10.90 2.89 18.84; C111 14.49 0.64 16.75; C112 13.56 1.84 16.96; C113 14.03 2.65 18.17; C114 13.61 2.71 15.70; H115 15.50 0.97 16.47; H116 14.58 0.02 17.65; H117 14.13 -0.01 15.94; H118 13.99 2.06 19.09; H119 15.07 2.96 18.03; H120 13.43 3.55 18.32; H121 13.35 2.14 14.81; H122 12.90 3.55 15.75; H123 14.61 3.12 15.56"}, "notes_on_the_results": {"doubts": ["Another proposed path, which might be lower, came to nothing in DFT. What stays took another site."]}}], "rates": {"about": "Rates are by transition-state theory, from each named method's energies on r²SCAN+rVV10's structures, with a value for each temperature. The spread is the range of the methods' logarithms. rev-vdW-DF2 and optB88-vdW are close kin, so their agreement shows little. Gases are ideal, with their translation, rigid rotation, symmetry number and spin. Calculated vibrations are r²SCAN+rVV10's harmonic ones, of the whole molecule and of the surface's light atoms that it engages. A small imaginary one counts as real, and any under 50 cm⁻¹ is raised to that. Every site is taken to cover 0.2 nm², to match the calculated one, to ignore its neighbours and to trap each molecule that strikes it while it's empty. Desorption follows from that by detailed balance. “At once” marks a constant over kT/h, about 10¹³ s⁻¹, where this theory fails and no spread is given. A reaction's rate is how fast an unreacted site is converted for good, if that were its only reaction. A product can fall back until its by-product leaves, or until a further step uses it up, which is assumed to take a second. Only the time that a site spends unreacted is counted, so a rate can exceed that step's. The rate includes the wait for a molecule, so it can't exceed the collisions, and methods that all reach that limit may still differ on the barrier. Tunnelling, other conformers and a weakly bound molecule's free gliding are left out, so the spread isn't the whole error. These are single steps on an ideal face, and not rates of growth.", "celsius": [150, 250, 350, 450], "gas_pressure_Pa": 10, "log10_collisions_with_a_site_per_second": [4.3, 4.3, 4.2, 4.2], "the_whole_molecule": {"vibrations": "calculated", "entropy_of_adsorption_J_per_mol_K_at_250_C_and_1_bar": -217, "desorption": {"log10_prefactor_per_second_at_250_C": 19.4, "arrhenius_activation_energy_eV_at_250_C": {"r²SCAN+rVV10": 0.97, "rev-vdW-DF2": 0.91, "optB88-vdW": 1.19, "HSE06-D3(BJ)": 1.05, "ωB97M-V": 0.95}, "log10_rate_constant_per_second": {"r²SCAN+rVV10": [7.9, 10.1, 11.6, 12.6], "rev-vdW-DF2": [8.5, 10.6, 12.0, 13.0], "optB88-vdW": [5.2, 7.9, 9.8, 11.1], "HSE06-D3(BJ)": [6.9, 9.3, 10.9, 12.1], "ωB97M-V": [8.0, 10.2, 11.7, 12.7], "spread": [3.3, 2.7, 2.2, 1.9]}}, "log10_share_of_sites_taken_if_it_did_not_react": {"r²SCAN+rVV10": [-3.6, -5.8, -7.3, -8.4], "rev-vdW-DF2": [-4.2, -6.3, -7.8, -8.8], "optB88-vdW": [-1.0, -3.7, -5.6, -6.9], "HSE06-D3(BJ)": [-2.6, -5.0, -6.7, -7.9], "ωB97M-V": [-3.7, -5.9, -7.4, -8.5], "spread": [3.2, 2.6, 2.2, 1.9]}}, "reactions": [{"equation": "O–H* + SiMe₂(tBu)(NMe₂) → O–SiMe₂(tBu)* + HNMe₂", "vibrations": "calculated", "over_its_transition_state_from_the_bound_molecule": {"log10_prefactor_per_second_at_250_C": 12.0, "arrhenius_activation_energy_eV_at_250_C": {"r²SCAN+rVV10": 0.83, "rev-vdW-DF2": 0.79, "optB88-vdW": 0.79, "HSE06-D3(BJ)": 0.89, "ωB97M-V": 0.77}, "log10_rate_constant_per_second": {"r²SCAN+rVV10": [2.1, 4.0, 5.3, 6.2], "rev-vdW-DF2": [2.6, 4.4, 5.6, 6.5], "optB88-vdW": [2.6, 4.4, 5.7, 6.5], "HSE06-D3(BJ)": [1.4, 3.5, 4.8, 5.8], "ωB97M-V": [2.8, 4.6, 5.8, 6.6], "spread": [1.4, 1.1, 1.0, 0.8]}}, "log10_reverse_rate_constant_per_second": {"r²SCAN+rVV10": [-4.8, -2.0, -0.1, 1.3], "rev-vdW-DF2": [-3.1, -0.6, 1.1, 2.3], "optB88-vdW": [-4.0, -1.3, 0.5, 1.8], "HSE06-D3(BJ)": [-5.5, -2.6, -0.6, 0.9], "ωB97M-V": [-4.7, -1.9, 0.0, 1.4], "spread": [2.4, 2.0, 1.7, 1.4]}, "desorption_of_its_by_product": {"log10_rate_constant_per_second": {"r²SCAN+rVV10": [12.4, "at once", "at once", "at once"], "rev-vdW-DF2": ["at once", "at once", "at once", "at once"], "optB88-vdW": [11.3, 12.2, 12.7, 13.1], "HSE06-D3(BJ)": [12.3, 13.0, "at once", "at once"], "ωB97M-V": [12.3, 13.0, "at once", "at once"]}}, "log10_chance_that_a_colliding_molecule_reacts_before_it_leaves": {"r²SCAN+rVV10": [-5.7, -6.1, -6.3, -6.4], "rev-vdW-DF2": [-5.9, -6.2, -6.4, -6.5], "optB88-vdW": [-2.6, -3.5, -4.1, -4.5], "HSE06-D3(BJ)": [-5.5, -5.8, -6.1, -6.2], "ωB97M-V": [-5.2, -5.6, -5.9, -6.1], "spread": [3.3, 2.7, 2.3, 2.0]}, "log10_rate_per_site_per_second": {"r²SCAN+rVV10": [-1.4, -1.8, -2.0, -2.2], "rev-vdW-DF2": [-1.6, -2.0, -2.2, -2.3], "optB88-vdW": [1.7, 0.8, 0.1, -0.4], "HSE06-D3(BJ)": [-1.2, -1.6, -1.9, -2.0], "ωB97M-V": [-0.9, -1.4, -1.7, -1.9], "spread": [3.3, 2.8, 2.3, 1.9]}}]}, "run_times": ["placing of the adsorbate's starts, by geometry alone: 7 s on 4 vCPUs (AMD EPYC).", "relaxations with a learned potential, and not DFT, 2 runs (132 atoms): 2 to 59 s each on one shared H100.", "anneals by molecular dynamics, and relaxations with a learned potential, and not DFT, 2 runs (122 to 132 atoms): 23 to 44 s each on one shared H100.", "search for poses with the learned potential PET-MAD-S 1.6.0 and D3 (132 atoms): 1,561 s on 16 vCPUs (Intel Xeon).", "r²SCAN+rVV10 relaxation, with the learned potential PET-MAD choosing the steps, 11 runs (101 to 132 atoms): 36 to 200 s each on 16 vCPUs (AMD EPYC, Intel Xeon).", "r²SCAN+rVV10 single point, with a search for lower electronic states, 9 runs (101 to 132 atoms): 47 to 285 s each on 16 vCPUs (AMD EPYC, Intel Xeon).", "r²SCAN+rVV10 relaxation of a molecule in the DFT code, with the learned potential PET-MAD choosing the steps, 2 runs (10 to 31 atoms): 53 to 64 s each on 8 vCPUs (AMD EPYC, Intel Xeon).", "r²SCAN+rVV10 single point of a molecule in the DFT code, with a search for lower electronic states, 2 runs (10 to 31 atoms): 71 to 81 s each on 8 vCPUs (Intel Xeon).", "search for the step's paths with the learned potential PET-MAD and D3(BJ) (132 atoms): 3,390 s on 16 vCPUs (Intel Xeon).", "first guesses at the step's saddles with the learned potential PET-MAD and D3(BJ) (132 atoms): 409 s on 16 vCPUs (Intel Xeon).", "searches for saddles and their ends with a learned potential, and not DFT, 3 runs (132 atoms): 42 to 322 s each on one shared H100.", "turning groups about their bonds, with no energies: 4 s on 4 vCPUs (AMD EPYC).", "checks of the proposed structures with the learned potential PET-MAD and D3(BJ) (132 atoms): 447 s on 8 vCPUs (AMD EPYC).", "r²SCAN+rVV10 search for saddles and their ends in the DFT code, with the learned potential PET-MAD choosing the steps (132 atoms): 5,460 s on 32 vCPUs (Intel Xeon).", "rev-vdW-DF2 single point of a molecule in the DFT code, with a search for lower electronic states, 2 runs (10 to 31 atoms): 50 to 86 s each on 8 vCPUs (Intel Xeon).", "optB88-vdW single point of a molecule in the DFT code, with a search for lower electronic states, 2 runs (10 to 31 atoms): 48 to 100 s each on 8 vCPUs (Intel Xeon).", "HSE06-D3(BJ) single point of a molecule in the DFT code, with a search for lower electronic states (31 atoms): 67 s on 16 vCPUs (Intel Xeon).", "ωB97M-V single point of a molecule in the DFT code, with a search for lower electronic states (31 atoms): 252 s on 16 vCPUs (Intel Xeon).", "HSE06-D3(BJ) single point of a molecule in the DFT code, with a search for lower electronic states (10 atoms): 66 s on 8 vCPUs (Intel Xeon).", "ωB97M-V single point of a molecule in the DFT code, with a search for lower electronic states (10 atoms): 168 s on 8 vCPUs (Intel Xeon).", "rev-vdW-DF2 single point, with a search for lower electronic states, 2 runs (101 to 132 atoms): 30 to 77 s each on 16 vCPUs (AMD EPYC, Intel Xeon).", "optB88-vdW single point, with a search for lower electronic states, 2 runs (101 to 132 atoms): 29 to 60 s each on 16 vCPUs (AMD EPYC).", "HSE06-D3(BJ) single point, with a search for lower electronic states (101 atoms): 13 s on one H200.", "ωB97M-V single point, with a search for lower electronic states (101 atoms): 31 s on one H200.", "rev-vdW-DF2 single points on 4 structures in the DFT code, with a search for lower electronic states (132 atoms): 349 s on 16 vCPUs (Intel Xeon).", "optB88-vdW single points on 4 structures in the DFT code, with a search for lower electronic states (132 atoms): 598 s on 16 vCPUs (Intel Xeon).", "HSE06-D3(BJ) single points on 4 structures in the DFT code, with a search for lower electronic states (132 atoms): 1,535 s on 16 vCPUs (Intel Xeon).", "ωB97M-V single points on 4 structures in the DFT code, with a search for lower electronic states (132 atoms): 2,836 s on 16 vCPUs (Intel Xeon).", "r²SCAN+rVV10 force constants by finite differences in the DFT code, 13 runs (101 to 132 atoms): 56 to 1,798 s each on 16 vCPUs (AMD EPYC, Intel Xeon).", "r²SCAN+rVV10 force constants by finite differences in the DFT code, 2 runs (10 to 31 atoms): 594 to 4,009 s each on 8 vCPUs (Intel Xeon).", "HSE06-D3(BJ) single point, with a search for lower electronic states (132 atoms): 387 s on 16 vCPUs (Intel Xeon).", "ωB97M-V single point, with a search for lower electronic states (132 atoms): 1,004 s on 16 vCPUs (Intel Xeon)."]}